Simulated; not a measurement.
{"material": "amorphous SiO₂/largely crystalline HfO₂ with an oxide layer of 75% Ba and 25% Eu", "family": "dipole layers between amorphous silica and largely crystalline hafnia", "design": {"dopant": "Eu", "codopant": "Ba", "share": 75}, "added_cations_1e14_per_cm2": {"Ba": 5.44, "Eu": 1.81}, "method": "Learned potentials made this structure. NEP89 quenched the two films, and PET-MAD relaxed them, and then, with every mass set to 25 u, melted the middle of the stack at 5000 K, held it at 3200 K for 4.5 ps, cooled it to 1400 K in 9 ps and then to 100 K, and relaxed it. r²SCAN in VASP at 420 eV (PAW, Γ point, dipole correction) then relaxed it for up to 12 steps, towards 0.12 eV/Å. Atoms tagged 0 stayed where the potentials put them, and those tagged 2 moved as one body. A threshold shift is the vacuum step of a blank, which is the same stack with a layer of HfO₂, less this stack's. The learned potential is poor for open 4f shells, so it melted Y in place of Eu, and only the DFT relaxation tells the two apart. There Eu is trivalent, with its 4f electrons held in the core, so their levels are left out of the gap. Our DFT code has no PAW file of Eu, Gd or Yb with 4f in the core, so VASP calculated these cells. The undoped ones are our DFT code's.", "check_against_measurements": "This method missed its check: for six elements, differences between mean shifts were 0.32 V off, where 0.25 was allowed and predicting no change gives 0.44. That supports a large change's direction, and not its size. The other quantities are unchecked. No measured shift was compared for Ba. No measured shift was compared for Eu.", "limits": "There is no silicon channel, gate metal or fixed charge, and the layer was put at the interface by hand. The potentials have no explicit long-range electrostatics. PET-MAD's energies favour large dipoles more than r²SCAN's do, so it probably exaggerates differences between layers. The slab's free faces can set its gap. The melt's height is fixed by an assumed volume for each oxide, which the added thickness mostly repeats.", "note": "This is one small glass. Its step scatters from glass to glass by 0.6 to 1.2 V, depending on the layer, so only the mean of many is a prediction. A state's shares are of its weight inside VASP's PAW spheres, and another division would give other shares.", "zero_of_the_shifts": "The blank only adds HfO₂ to HfO₂, which should shift nothing, yet its vacuum step lies 0.26 ± 0.05 V from that of the stack with no layer, for an unknown cause. So the zero of these shifts is unsure by about that much, and those from the blank were mostly more negative than the measured ones.", "threshold_shift_of_all_cells_V": {"mean": -1.198, "standard_error": 0.086, "cells": 127, "mean_from_the_stack_with_no_layer": -0.934}, "r2SCAN": {"vacuum_step_hafnia_less_silica_eV": 0.857, "slab_gap_eV": 3.224, "highest_filled_state_shares": {"Si": 0.0, "O": 0.94, "Hf": 0.05, "Ba": 0.0, "Eu": 0.0}, "lowest_empty_state_shares": {"Si": 0.33, "O": 0.6, "Hf": 0.0, "Ba": 0.05, "Eu": 0.01}, "threshold_shift_V": -2.23, "largest_force_left_eV_per_angstrom": 0.088, "dopants": {"Ba": {"effective_coordination_number": 4.96, "oxygen_bond_angstrom": 2.683, "share_of_its_oxygens_on_Si": 0.46, "share_of_its_oxygens_on_Hf": 0.62}, "Eu": {"effective_coordination_number": 5.99, "oxygen_bond_angstrom": 2.352, "share_of_its_oxygens_on_Si": 0.23, "share_of_its_oxygens_on_Hf": 0.77}}, "Si_O_Si_bridges": 42, "oxygens_on_one_Si": 12, "O_O_bonds": 0}, "structure_from_the_learned_potentials": {"cell_angstrom": [10.5, 10.5, 29.0], "elements": "Si Si Si O Si O Si O O O O Si Si Si Si O O Si O Si Si O O Si O Si O O Si O O Si O Si O Si Si O Si Si Si O O O O O O O O Si O O O O Si O O O O O O O O O O O O O O O O O O Hf Hf O O O O O O O O O Hf O O O O O O O O Hf O O O Hf O Hf O O Hf O Hf Hf Hf O O O Hf O O Hf Hf O O Hf O O Hf Hf O O O Hf Hf O O Hf Hf O Hf O O O O Hf Hf O O Hf O O Ba O O O Eu Ba O O O Ba O Ba Eu Ba Ba O O", "tags": "10111100011101110101110110100110100001000111000001010100100100000101011121111211211122212221211122121122112222222211222211212111121121211212122111111111111111111", "positions_angstrom": [[7.715, 7.827, 13.565], [4.583, 10.281, 5.983], [4.464, 6.106, 10.397], [0.246, 5.16, 14.021], [0.86, 9.993, 15.868], [8.21, 3.946, 9.975], [7.96, 3.932, 8.369], [3.571, 0.845, 5.225], [2.392, 4.998, 7.487], [1.115, 2.832, 12.914], [5.726, 6.816, 9.569], [10.108, 7.084, 11.774], [2.43, 1.911, 5.742], [1.834, 10.187, 10.279], [4.464, 2.948, 10.456], [3.047, 0.484, 9.588], [4.439, 0.126, 7.586], [1.359, 2.484, 11.321], [9.932, 1.533, 7.241], [9.417, 4.077, 11.032], [10.366, 3.651, 13.674], [7.84, 8.424, 15.06], [4.771, 2.489, 8.764], [2.715, 7.828, 12.181], [4.859, 4.555, 10.648], [3.667, 1.329, 8.388], [3.171, 6.296, 9.504], [2.744, 3.464, 5.314], [8.448, 7.494, 6.54], [9.363, 7.65, 13.071], [2.639, 9.163, 11.254], [3.612, 7.319, 6.27], [7.086, 8.945, 12.547], [7.721, 10.218, 5.801], [0.664, 5.128, 5.621], [2.115, 6.365, 8.318], [6.062, 6.389, 8.008], [1.115, 0.859, 11.157], [2.249, 4.91, 5.862], [8.604, 1.15, 8.095], [9.87, 1.815, 5.637], [2.814, 2.934, 10.747], [0.897, 9.351, 9.22], [9.612, 8.052, 10.504], [9.361, 3.34, 5.3], [0.924, 1.578, 5.173], [7.606, 2.42, 7.91], [9.434, 7.773, 7.818], [8.337, 8.736, 5.499], [10.417, 8.035, 9.084], [4.711, 6.505, 7.148], [5.176, 2.055, 11.559], [7.852, 10.403, 7.414], [9.127, 3.468, 12.532], [9.651, 4.77, 6.044], [9.295, 4.494, 7.616], [0.73, 6.636, 9.054], [6.132, 10.405, 5.456], [3.072, 6.178, 5.214], [2.895, 8.141, 13.717], [4.128, 8.732, 5.684], [7.008, 7.414, 7.234], [8.808, 6.131, 5.709], [6.715, 4.896, 7.998], [2.352, 7.602, 7.28], [1.239, 7.098, 12.003], [8.712, 0.802, 5.058], [4.035, 6.901, 11.745], [2.51, 1.845, 7.369], [8.73, 0.703, 9.614], [9.687, 5.633, 11.268], [0.242, 3.314, 10.482], [8.758, 1.695, 23.869], [3.565, 7.205, 19.636], [8.318, 10.444, 19.69], [4.418, 6.584, 17.943], [9.858, 3.853, 17.919], [8.728, 3.446, 21.914], [10.158, 8.669, 20.304], [9.713, 5.176, 20.194], [1.074, 8.681, 23.942], [4.786, 8.674, 20.268], [6.936, 3.683, 19.244], [6.481, 4.432, 16.496], [4.883, 5.183, 22.398], [8.762, 8.687, 23.878], [8.726, 10.434, 21.922], [2.687, 9.154, 18.89], [6.003, 3.436, 22.102], [3.513, 1.687, 23.881], [8.731, 6.945, 21.913], [4.879, 1.768, 20.372], [0.758, 6.939, 22.113], [3.621, 3.271, 19.828], [4.499, 3.55, 18.004], [1.614, 6.956, 19.381], [3.514, 8.678, 23.869], [7.472, 6.936, 23.495], [0.892, 0.234, 17.4], [10.138, 5.191, 22.4], [1.5, 2.729, 16.677], [7.348, 6.494, 18.428], [7.467, 3.441, 23.495], [3.479, 6.916, 21.921], [8.643, 7.214, 19.815], [2.844, 1.131, 16.982], [10.138, 8.686, 22.411], [3.473, 10.44, 21.924], [3.474, 3.427, 21.915], [3.512, 5.174, 23.875], [10.139, 1.688, 22.407], [1.072, 1.689, 23.937], [1.069, 5.189, 23.933], [7.47, 10.438, 23.503], [2.944, 4.176, 16.687], [9.575, 1.607, 20.25], [0.751, 3.438, 22.116], [2.223, 10.434, 23.512], [6.323, 8.684, 23.926], [0.752, 10.436, 22.129], [8.79, 3.324, 19.604], [5.885, 5.154, 18.292], [6.317, 5.187, 23.924], [1.321, 5.537, 16.702], [8.759, 5.195, 23.865], [0.596, 5.397, 18.568], [4.339, 0.02, 19.485], [8.425, 1.815, 17.796], [6.494, 0.355, 18.969], [2.222, 6.93, 23.505], [0.633, 8.73, 18.52], [0.826, 8.414, 16.184], [4.882, 1.688, 22.404], [7.469, 8.685, 20.149], [6.32, 1.694, 23.928], [2.197, 4.274, 18.865], [9.194, 9.582, 18.166], [4.89, 8.682, 22.402], [10.088, 2.014, 16.732], [5.998, 10.437, 22.118], [2.834, 1.507, 19.006], [2.222, 3.434, 23.503], [6.004, 6.933, 22.104], [4.594, 5.202, 20.198], [5.526, 4.458, 13.961], [7.125, 6.328, 13.641], [3.368, 5.247, 15.08], [9.669, 2.969, 14.984], [6.23, 2.061, 17.126], [8.696, 5.79, 15.948], [6.453, 1.282, 15.122], [2.306, 10.5, 15.322], [4.584, 0.226, 17.424], [6.587, 8.809, 17.204], [3.865, 2.452, 15.808], [4.373, 0.519, 13.78], [1.7, 6.632, 14.867], [8.303, 0.65, 13.614], [6.992, 9.5, 10.08], [9.915, 7.039, 18.146], [10.135, 0.356, 15.284]]}, "structure_after_r2SCAN": {"cell_angstrom": [10.5, 10.5, 29.0], "elements": "Si Si Si O Si O Si O O O O Si Si Si Si O O Si O Si Si O O Si O Si O O Si O O Si O Si O Si Si O Si Si Si O O O O O O O O Si O O O O Si O O O O O O O O O O O O O O O O O O Hf Hf O O O O O O O O O Hf O O O O O O O O Hf O O O Hf O Hf O O Hf O Hf Hf Hf O O O Hf O O Hf Hf O O Hf O O Hf Hf O O O Hf Hf O O Hf Hf O Hf O O O O Hf Hf O O Hf O O Ba O O O Eu Ba O O O Ba O Ba Eu Ba Ba O O", "tags": "10111100011101110101110110100110100001000111000001010100100100000101011121111211211122212221211122121122112222222211222211212111121121211212122111111111111111111", "positions_angstrom": [[7.628, 7.776, 13.419], [4.583, 10.281, 5.983], [4.482, 6.074, 10.389], [0.302, 5.114, 13.9], [1.05, 9.914, 15.679], [8.236, 3.961, 9.962], [7.96, 3.932, 8.369], [3.571, 0.845, 5.225], [2.392, 4.998, 7.487], [1.137, 2.769, 12.859], [5.73, 6.81, 9.559], [10.135, 7.092, 11.79], [2.43, 1.911, 5.742], [1.807, 10.182, 10.205], [4.498, 2.916, 10.448], [3.048, 0.471, 9.561], [4.439, 0.126, 7.586], [1.382, 2.463, 11.273], [9.932, 1.533, 7.241], [9.461, 4.096, 11.003], [10.407, 3.599, 13.616], [7.668, 8.352, 14.922], [4.771, 2.489, 8.764], [2.761, 7.861, 12.126], [4.876, 4.524, 10.632], [3.667, 1.329, 8.388], [3.193, 6.257, 9.476], [2.744, 3.464, 5.314], [8.448, 7.494, 6.54], [9.329, 7.667, 13.045], [2.611, 9.116, 11.116], [3.612, 7.319, 6.27], [7.033, 8.941, 12.414], [7.721, 10.218, 5.801], [0.664, 5.128, 5.621], [2.115, 6.365, 8.318], [6.062, 6.389, 8.008], [1.084, 0.85, 11.069], [2.249, 4.91, 5.862], [8.604, 1.15, 8.095], [9.87, 1.815, 5.637], [2.852, 2.889, 10.727], [0.877, 9.383, 9.114], [9.682, 8.087, 10.523], [9.361, 3.34, 5.3], [0.924, 1.578, 5.173], [7.606, 2.42, 7.91], [9.434, 7.773, 7.818], [8.337, 8.736, 5.499], [10.416, 8.051, 9.078], [4.711, 6.505, 7.148], [5.259, 1.966, 11.464], [7.852, 10.403, 7.414], [9.158, 3.455, 12.479], [9.651, 4.77, 6.044], [9.295, 4.494, 7.616], [0.738, 6.652, 9.049], [6.132, 10.405, 5.456], [3.072, 6.178, 5.214], [3.07, 8.234, 13.622], [4.128, 8.732, 5.684], [7.008, 7.414, 7.234], [8.808, 6.131, 5.709], [6.715, 4.896, 7.998], [2.352, 7.602, 7.28], [1.269, 7.122, 12.071], [8.712, 0.802, 5.058], [4.039, 6.897, 11.695], [2.51, 1.845, 7.369], [8.728, 0.709, 9.611], [9.746, 5.65, 11.225], [0.285, 3.329, 10.436], [9.04, 1.651, 23.604], [3.83, 7.147, 19.437], [8.584, 10.421, 19.421], [4.78, 6.622, 17.773], [10.088, 3.757, 17.718], [9.01, 3.402, 21.649], [10.466, 8.582, 20.068], [9.993, 5.114, 19.965], [1.355, 8.637, 23.677], [5.059, 8.626, 20.016], [7.179, 3.583, 19.009], [6.741, 4.418, 16.311], [5.164, 5.139, 22.133], [9.044, 8.644, 23.613], [9.007, 10.39, 21.657], [2.928, 9.102, 18.705], [6.284, 3.393, 21.837], [3.794, 1.644, 23.616], [9.013, 6.901, 21.648], [5.124, 1.736, 20.112], [1.04, 6.896, 21.848], [3.858, 3.223, 19.598], [4.727, 3.547, 17.78], [1.918, 6.861, 19.056], [3.796, 8.634, 23.604], [7.754, 6.892, 23.23], [1.109, 0.134, 17.219], [10.42, 5.148, 22.135], [1.69, 2.591, 16.454], [7.634, 6.369, 18.27], [7.748, 3.397, 23.23], [3.761, 6.873, 21.656], [8.928, 7.174, 19.585], [3.034, 1.006, 16.814], [10.42, 8.642, 22.146], [3.754, 10.396, 21.659], [3.755, 3.384, 21.65], [3.794, 5.13, 23.61], [10.421, 1.645, 22.142], [1.353, 1.645, 23.672], [1.351, 5.145, 23.668], [7.752, 10.394, 23.238], [3.142, 4.018, 16.472], [9.881, 1.565, 20.02], [1.032, 3.395, 21.851], [2.505, 10.391, 23.247], [6.605, 8.64, 23.661], [1.033, 10.392, 21.864], [9.036, 3.268, 19.419], [6.14, 5.086, 18.105], [6.599, 5.144, 23.659], [1.545, 5.382, 16.492], [9.041, 5.152, 23.6], [0.839, 5.303, 18.351], [4.554, -0.034, 19.313], [8.685, 1.672, 17.738], [6.704, 0.266, 18.763], [2.504, 6.887, 23.24], [0.898, 8.637, 18.293], [1.024, 8.332, 15.991], [5.163, 1.644, 22.139], [7.76, 8.647, 19.878], [6.601, 1.65, 23.662], [2.405, 4.141, 18.632], [9.46, 9.477, 17.957], [5.172, 8.638, 22.137], [10.295, 1.929, 16.605], [6.279, 10.394, 21.853], [3.075, 1.454, 18.787], [2.504, 3.391, 23.238], [6.286, 6.889, 21.839], [4.843, 5.15, 19.953], [5.814, 4.147, 13.884], [7.11, 6.264, 13.348], [3.604, 5.092, 14.885], [9.751, 2.882, 14.904], [6.449, 1.967, 17.033], [8.861, 5.864, 15.792], [6.71, 1.346, 14.91], [2.49, 10.424, 15.136], [4.779, 0.117, 17.212], [6.618, 8.617, 17.205], [4.074, 2.321, 15.654], [4.678, 0.256, 13.798], [1.926, 6.526, 14.693], [8.508, 0.555, 13.475], [6.816, 9.664, 10.076], [10.181, 6.944, 17.923], [10.32, 0.277, 15.114]]}, "run_times": ["melt and quench of 2 cells with the learned potential PET-MAD, 64 runs (161 atoms): 1,944 to 5,264 s each on 4 vCPUs (AMD EPYC, Intel Xeon).", "r²SCAN relaxation in VASP, 128 runs (161 atoms): 1,142 to 6,429 s each on 16 vCPUs (AMD EPYC, Intel Xeon).", "HSE06 single point in VASP, 4 runs (161 atoms): 1,401 to 2,580 s each on 16 vCPUs (AMD EPYC)."]}